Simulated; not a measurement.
{"formula": "Ti2CuAl3", "space_group": "R-3m", "property": "relaxed structure and formation energy", "method": {"name": "r²SCAN", "program": "dft", "known_error": "On alloys and other crystals with few anions or none in our tests, it missed measured formation enthalpies by 0.05 eV per atom and volumes by 1.5% on average. Its competing phases and elements may have used any of our builds. Put on one zero, their energies agreed within 0.13 meV per atom in nine of ten, but about one magnetic run in fifty ended in another state."}, "notes": ["A learned potential took the relaxation's first steps, and DFT finished it. No distortion of lower symmetry was looked for, except any that an order of spins or orbitals brings, so the crystal may be unstable against one.", "The hull is built from a list of measured and predicted phases of these elements, in the same method. Most of those were relaxed by a learned potential and then loosely by DFT, which in a few left the potential's cell as it was.", "In our tests the cohesive energies of 22 transition metals missed by 0.4 eV per atom on average, and a compound carries its elements' errors in proportion.", "The states at the Fermi level are averaged over about 0.1 eV.", "The formation energy is relative to ω-Ti (lower in r²SCAN than its usual form), fcc Cu and fcc Al.", "Our list of phases has no other structure of this formula, so none was compared.", "r²SCAN can give a metal moments that are too large, or that the real one lacks, and can choose the wrong order."], "structure": {"cell": {"a": 5.152, "c": 11.84}, "sites": [["Ti", "6c", 0, 0, 0.379], ["Cu", "3a", 0, 0, 0], ["Al", "9d", 0.5, 0, 0.5]], "relaxed_in": "r²SCAN", "before_relaxation": {"source": "a guess, made by putting other elements into another crystal's structure, and relaxing or resizing it with learned potentials", "space_group": "R-3m", "cell": {"a": 5.131, "c": 11.832}, "sites": [["Ti", "6c", 0, 0, 0.3763], ["Cu", "3a", 0, 0, 0], ["Al", "9d", 0.5, 0, 0.5]]}}, "values": {"formation_energy_eV_per_atom": -0.442, "energy_above_hull_meV_per_atom": 0, "cohesive_energy_eV_per_atom": 4.45, "band_gap_eV": 0.0, "states_at_fermi_level_per_eV_per_atom": 0.4, "unenhanced_sommerfeld_coefficient_mJ_per_K2_per_mol_of_atoms": 0.95, "density_g_per_cm3": 4.4, "volume_Å3_per_atom": 15.12, "magnetic_order": "ferromagnetic", "kind_of_order_is_decided_in_this_method": true, "net_moment_μB_per_formula_unit": 1.83, "dimensions_of_bonding": 3, "is_polar": false, "nearest_neighbours_Å": {"Cu–Al": 2.47, "Ti–Ti": 2.87}, "neighbours": {"Ti": "4 Ti (1 at 2.87 and 3 at 3.16 Å), 9 Al (3 at 2.92 and 6 at 2.95 Å) and 3 Cu at 3.02 Å", "Cu": "6 Al at 2.47 Å and 6 Ti at 3.02 Å [icosahedron]", "Al": "2 Cu at 2.47 Å, 4 Al at 2.58 Å and 6 Ti (2 at 2.92 and 4 at 2.95 Å) [icosahedron]"}, "lowest_mixture_of_other_formulas": [{"formula": "TiAl2", "space_group": "I4_1/amd", "share_of_atoms": 0.5, "formation_energy_eV_per_atom": -0.471, "structure_is_from": "the Materials Project"}, {"formula": "TiCuAl", "space_group": "Cmcm", "share_of_atoms": 0.5, "formation_energy_eV_per_atom": -0.401, "structure_is_from": "our own calculations"}], "energy_above_that_mixture_meV_per_atom": -6}, "notes_on_the_results": {"notes": ["The relaxed crystal is itself among the listed phases, one built by analogy with a form of Hf₂CuAl₃."]}, "run_times": {"relaxation_and_ground_state": ["The learned potential PET-MAD, first guess at the structure, which DFT may not use (6 atoms): 18 s on 4 vCPUs (AMD EPYC).", "r²SCAN single point, 6 runs: from 7 s (6 atoms, 98 k-points, spin-polarised) to 28 s (12 atoms, 256 k-points, spin-polarised, light settings) on 4 vCPUs (AMD EPYC), summing to 98 s.", "r²SCAN single point, 6 runs (spin-polarised): from 11 s (12 atoms, 256 k-points, light settings) to 20 s (24 atoms, 128 k-points, light settings) on 16 vCPUs (AMD EPYC), summing to 89 s.", "r²SCAN relaxation, 3 runs (spin-polarised): from 9 s (6 atoms, 484 k-points, 5 steps) to 19 s (12 atoms, 240 k-points, 6 steps) on 16 vCPUs (AMD EPYC), summing to 45 s.", "r²SCAN single point (6 atoms, 8×8×8 k-mesh, spin-polarised, light settings): 51 s on 4 vCPUs (AMD EPYC).", "r²SCAN single point with band energies (6 atoms, 10×10×10 k-mesh, bands at 247 k-points, spin-polarised): 10 s on 16 vCPUs (AMD EPYC).", "Together these used 50 vCPU-minutes."]}}